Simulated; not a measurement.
{"formula": "Cu3GeSe2S2", "space_group": "Fmm2", "property": "electric field gradients and quadrupole couplings", "method": {"name": "r²SCAN", "program": "dft", "known_error": "In our tests on 74 crystals, 83 quadrupole couplings of various elements lay typically 10% from the measured ones, and within 25% four times in five, though small ones can be far off."}, "notes": ["The gradients are for atoms at rest. Vzz is the tensor's principal value of largest size. A coupling is the size of eQVzz/h, for the isotope's tabulated quadrupole moment Q (Stone, IAEA, INDC(NDS)-0833, 2021). A site's number counts its element's sites in the structure's order."], "caution": "Some of these results are doubtful; see the notes after them.", "structure": {"cell": {"a": 7.489, "b": 7.654, "c": 10.858}, "sites": [["Cu", "4a", 0, 0, 0], ["Cu", "8b", 0.25, 0.25, 0.2266], ["Ge", "4a", 0, 0, 0.4913], ["Se", "8c", 0, 0.2459, 0.8628], ["S", "8d", 0.2458, 0, 0.6147]], "relaxed_in": "r²SCAN", "starting_structure": "a calculated one from the Open Quantum Materials Database"}, "values": {"sites": {"Cu1": {"Vzz_1e21_V_per_m2": -1.34, "asymmetry": 0.95, "Vzz_axis": "along a", "isotope": "63Cu", "quadrupole_coupling_size_MHz": 7.15, "highest_NQR_line_MHz": 4.08}, "Cu2": {"Vzz_1e21_V_per_m2": 2.47, "asymmetry": 0.54, "Vzz_axis": "along a", "isotope": "63Cu", "quadrupole_coupling_size_MHz": 13.1, "highest_NQR_line_MHz": 6.88}, "Ge": {"Vzz_1e21_V_per_m2": 0.25, "asymmetry": 0.38, "isotope": "73Ge", "quadrupole_coupling_size_MHz": 1.18, "highest_NQR_line_MHz": 0.194}, "Se": {"Vzz_1e21_V_per_m2": 27.5, "asymmetry": 0.09}, "S": {"Vzz_1e21_V_per_m2": 12.2, "asymmetry": 0.04, "isotope": "33S", "quadrupole_coupling_size_MHz": 20.4, "highest_NQR_line_MHz": 10.2}}}, "ground_state": {"method": "r²SCAN", "program": "dft", "energy_above_hull_meV_per_atom": 5, "magnetic_order": "none"}, "notes_on_the_results": {"notes": ["At Cu1, a coarser mesh of k-points changes the gradient by 5%.", "By Löwdin's projections, Cu1's d orbitals hold 9.73 electrons, and dxy + dx²−y² − (dxz + dyz)/2 − dz² is +0.02, with z along the axis of Vzz; Cu2's d orbitals hold 9.72 electrons, and dxy + dx²−y² − (dxz + dyz)/2 − dz² is 0.00, with z along the axis of Vzz. These counts move charge from anions to cations, so they compare only between sites with like neighbours, and to about 0.03 electron. A positive imbalance makes Vzz more positive, but uneven p orbitals, which aren't counted, often outweigh it.", "At Ge, Se and S, a coarser mesh of k-points may change the gradient by up to a quarter, or by 0.04 × 10²¹ V/m² where it is small.", "Where the asymmetry is near 1, Vzz's sign and axis say little."]}, "run_times": {"this_property": ["r²SCAN single point with electric field gradients, 2 runs (8 atoms): 22 s (1,152 k-points) and 47 s (15×15×15 k-mesh) on 16 vCPUs (AMD EPYC).", "r²SCAN single point (8 atoms, 600 k-points): 40 s on 4 vCPUs (AMD EPYC).", "Together these used 21 vCPU-minutes."]}}